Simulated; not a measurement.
{"formula": "AgCrSnSe2S2", "space_group": "Imm2", "property": "effective masses", "method": {"name": "r²SCAN without spin–orbit coupling or phonons, as the bare bands' conductivity masses, averaged over each edge's carriers at 300 K", "program": "The DFT code and BoltzTraP2 26.3.1", "known_error": "We have no test on magnets, whose masses depend strongly on the functional."}, "notes": ["A carrier's mass is the harmonic mean over directions.", "The distance to the next band is the least at one k-point, among the states within 0.1 eV of the edge.", "Spin–orbit coupling on its heavy atoms can change the masses markedly.", "The moments are held in their order, which a real crystal may have lost at 300 K. Another order, even of nearly the same energy, can halve or double a heavy mass.", "The remaining notes are on the crystal's structure and ground state.", "r²SCAN can choose the wrong magnetic order, or give one to a crystal that really has none."], "caution": "Some of these results are doubtful; see the notes after them.", "structure": {"cell": {"a": 7.512, "b": 7.753, "c": 10.698}, "sites": [["Ag", "2a", 0, 0, 0], ["Ag", "2b", 0, 0.5, 0.2834], ["Cr", "4c", 0.2411, 0, 0.3981], ["Sn", "4d", 0, 0.2444, 0.6402], ["Se", "4c", 0.2554, 0, 0.1595], ["Se", "4d", 0, 0.2854, 0.8897], ["S", "4c", 0.2367, 0, 0.6271], ["S", "4d", 0, 0.2139, 0.4013]], "relaxed_in": "r²SCAN", "starting_structure": "a calculated one from the Materials Project"}, "values": {"electron_mass_mₑ": 0.3, "electron_masses_by_direction_mₑ": {"along c": 0.24, "along a": 0.25, "along b": 0.48}, "electron_density_of_states_mass_mₑ": 0.29, "effective_density_of_conduction_states_at_300_K_per_cm3": 3.9e+18, "distance_to_the_next_conduction_band_of_its_spin_eV": 0.12, "hole_mass_mₑ": 1.6, "hole_masses_by_direction_mₑ": {"along a": 1.3, "along c": 1.6, "along b": 2.3}, "hole_density_of_states_mass_mₑ": 2.1, "effective_density_of_valence_states_at_300_K_per_cm3": 7.5e+19, "distance_to_the_next_valence_band_of_its_spin_eV": 0.06}, "ground_state": {"method": "r²SCAN", "program": "dft", "energy_above_hull_meV_per_atom": 12, "magnetic_order": "antiferromagnetic"}, "notes_on_the_results": {"notes": ["The gap of these bands, 0.48 eV, is well under HSE06's, 0.83, but HSE06 can overstate the gaps of such compounds, so either may be the nearer.", "The real crystal may be a metal, without these band edges.", "The magnetic cell is twice as large as the crystal's primitive cell. That folds the bands, so the next band can be the same one, brought from another wavevector.", "The remaining notes are on the crystal's structure and ground state.", "Without a U, the gap in r²SCAN of a compound with moments on an open d shell can be several times too narrow."]}, "run_times": {"this_property": ["r²SCAN single point with band energies, 6 runs (28 atoms, 150 k-points, spin-polarised): from 95 s (bands at 26 k-points) to 7.3 min (bands at 320 k-points) on 16 vCPUs (AMD EPYC), summing to 29 min.", "BoltzTraP2, band interpolation and Boltzmann transport (28 atoms, 12 bands, 473 irreducible k-points): 10 s on 4 vCPUs (Intel Xeon).", "Together these used 7.7 vCPU-hours."]}}